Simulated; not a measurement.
{"formula": "CoSn3", "space_group": "Cmce", "property": "vacancy", "of": {"defect": "Co vacancy", "charge": 0}, "method": {"name": "r²SCAN supercell, relaxed in a fixed cell", "program": "dft", "known_error": "In 25 pure metals the vacancy's energy was 0.3 eV from the measured one on average and up to 1.1 eV off; no alloy or metallic compound was checked, and of magnetic compounds only two oxides, whose O vacancies were 0.3 and 0.9 eV too high."}, "notes": ["The values leave out spin–orbit coupling.", "The remaining notes are on the crystal's structure and ground state.", "r²SCAN puts the magnetic metals Cr, Fe and Co too low in energy beside many of their compounds, so one that has been made can seem unstable, most of all where that element is among its competing phases. r²SCAN puts grey tin, the reference for Sn, about 0.1 eV per atom too far below white tin, the metal (against the real difference in Mehl et al., arXiv:2010.07168). So a metal's formation energy can be about 0.1 eV too high for each Sn atom, as our fit to measured intermetallics also finds, with a wide scatter. That changes its energy above the hull only where elemental Sn is a competing phase.", "r²SCAN can give a metal moments that are too large, or that the real one lacks, and can choose the wrong order."], "values": {"formation_energy_with_its_atom_put_in_its_element_eV": null, "element_as": null, "change_of_net_moment_muB": null}, "structure": {"cell": {"a": 17.213, "b": 6.259, "c": 6.277}, "sites": [["Co", "8d", 0.0789, 0, 0], ["Sn", "8f", 0, 0.162, 0.3386], ["Sn", "16g", 0.1652, 0.2036, 0.7046]], "relaxed_in": "r²SCAN", "starting_structure": "a calculated one from the Materials Project"}, "ground_state": {"method": "r²SCAN", "program": "dft", "energy_above_hull_meV_per_atom": 92, "magnetic_order": "antiferromagnetic"}, "notes_on_the_results": {"notes": ["Its energy isn't settled. It changes the moments of atoms over 5.1 Å away by up to 0.3 μB, so the supercell has left the crystal's magnetic state. In a supercell of 64 atoms that repeats every 8.9 Å, the calculation gave 0.29 eV for the vacancy, against ferromagnetic fcc Co (space group Fm-3m, lower in r²SCAN than its usual form). The cell's net moment changed by 1.01 μB. A lone vacancy's energy in this crystal may be very different, so nothing here counts as a value. A learned potential (PET-OMat) gave DFT its first guess."]}, "run_times": {"this_property": ["The learned potential PET-OMat, relaxations of a supercell with a vacancy (63 atoms, 1 defect position): 32 s on 16 vCPUs (AMD EPYC).", "r²SCAN relaxation in a fixed cell, 3 runs (16 k-points, spin-polarised): from 3.5 min (64 atoms, 4 steps) to 4.5 min (63 atoms, 6 steps) on 16 vCPUs (AMD EPYC), summing to 12 min.", "r²SCAN single point, 5 runs (spin-polarised): from 18 s (32 atoms, 32 k-points) to 10 min (63 atoms, 100 k-points) on 16 vCPUs (AMD EPYC), summing to 23 min.", "Together these used 9.5 vCPU-hours.", "Its runs, timed or not, include those on the perfect crystal, but not any shared ones behind its element's energy."]}}